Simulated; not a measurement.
{"formula": "Cr14VS20", "space_group": "C2/m", "property": "magnetic ground state among collinear orders", "method": {"name": "r²SCAN", "program": "dft", "known_error": "On metals of V to Ni other than oxides and halides in our tests, it told rightly whether a magnet has a net moment or is an antiferromagnet in 82 of 96, made strong magnets' net moments 14% too large on average, and gave moments to 13 of 22 that have no magnetic order. Its competing phases and elements may have used any of our builds. Put on one zero, their energies agreed within 0.13 meV per atom in nine of ten, but about one magnetic run in fifty ended in another state."}, "notes": ["The moments are spins alone, and a site's is that within a sphere whose radius is about 0.4 of its atom's shortest bond.", "A label such as Cr1 counts that element's sites, in the structure's order.", "Plain r²SCAN's moments in the antiferromagnetic metals that we tested were about right where the measured ones are large, but 1 to 2 μB too high where those are about 2 μB or less. Plain r²SCAN also gives moments, small or large, to many metals that have no magnetic order.", "Without a U, r²SCAN can turn an insulating sulfide or selenide with moments into a metal, as r²SCAN did GaV₄S₈ in our tests, though most such metals had no gap in HSE06 either.", "r²SCAN's large moments on Cr made several metals' volumes over 5% too large in our tests."], "caution": "Some of these results are doubtful; see the notes after them.", "values": {"magnetic_order": "antiferromagnetic", "kind_of_order_is_decided_in_this_method": false, "net_moment_μB_per_formula_unit": 0.0, "site_moments_μB": {"Cr1": [2.62, -2.62], "Cr2": [2.62, -2.62], "Cr3": [3.2, -3.2], "Cr4": [2.65, -2.65], "Cr5": [2.62, -2.62], "Cr6": [3.19, -3.19], "Cr7": [2.57, -2.57], "V": [2.18, -2.18], "S4": [0.03, -0.03], "S6": [0.04, -0.04], "S7": [0.04, -0.04], "S8": [0.03, -0.03], "S9": [0.03, -0.03]}, "list_of_orders": [{"order": "spins opposed in all of the Cr4–V pairs at 2.91 Å, all of the Cr3–Cr7 pairs at 2.93 Å, none of the Cr2–Cr6 pairs at 3.01 Å, none of the Cr1–Cr7 pairs at 3.66 Å, all of the Cr4–V pairs at 4.54 Å, all of the Cr3–Cr7 pairs at 4.55 Å and all of the Cr1–Cr3 pairs at 4.56 Å", "energy_meV_per_magnetic_atom": -45}, {"order": "the ground state's order (spins opposed in all of the Cr4–V pairs at 2.91 Å, all of the Cr3–Cr7 pairs at 2.93 Å, all of the Cr2–Cr6 pairs at 3.01 Å, none of the Cr1–Cr7 pairs at 3.66 Å, all of the Cr4–V pairs at 4.54 Å, all of the Cr3–Cr7 pairs at 4.55 Å and all of the Cr1–Cr3 pairs at 4.56 Å)", "energy_meV_per_magnetic_atom": -41}, {"order": "spins opposed in all of the Cr4–V pairs at 2.91 Å, all of the Cr3–Cr7 pairs at 2.93 Å, all of the Cr2–Cr6 pairs at 3.01 Å, all of the Cr1–Cr7 pairs at 3.66 Å, all of the Cr4–V pairs at 4.54 Å, all of the Cr3–Cr7 pairs at 4.55 Å and all of the Cr1–Cr3 pairs at 4.56 Å", "energy_meV_per_magnetic_atom": -23}, {"order": "Cr opposed to V (spins opposed in all of the Cr4–V pairs at 2.91 Å, none of the Cr3–Cr7 pairs at 2.93 Å, none of the Cr2–Cr6 pairs at 3.01 Å, none of the Cr1–Cr7 pairs at 3.66 Å, all of the Cr4–V pairs at 4.54 Å, none of the Cr3–Cr7 pairs at 4.55 Å and none of the Cr1–Cr3 pairs at 4.56 Å)", "energy_meV_per_magnetic_atom": -14.6}, {"order": "parallel spins", "energy_meV_per_magnetic_atom": 0}]}, "structure": {"cell": {"a": 12.674, "b": 3.474, "c": 26.637, "beta": 91.76}, "sites": [["Cr", "4i", 0.0018, 0, 0.2558], ["Cr", "4i", 0.1973, 0, 0.5442], ["Cr", "4i", 0.2012, 0, 0.8001], ["Cr", "4i", 0.201, 0, 0.0554], ["Cr", "4i", 0.3964, 0, 0.3441], ["Cr", "4i", 0.4004, 0, 0.6], ["Cr", "4i", 0.4042, 0, 0.8558], ["V", "2a", 0, 0, 0], ["S", "4i", 0.0313, 0, 0.0916], ["S", "4i", 0.0416, 0, 0.5961], ["S", "4i", 0.1576, 0, 0.2039], ["S", "4i", 0.1678, 0, 0.7088], ["S", "4i", 0.2407, 0, 0.396], ["S", "4i", 0.2352, 0, 0.8913], ["S", "4i", 0.3585, 0, 0.0047], ["S", "4i", 0.3669, 0, 0.5088], ["S", "4i", 0.434, 0, 0.6912], ["S", "4i", 0.4399, 0, 0.1961]], "relaxed_in": "r²SCAN", "starting_structure": "a calculated one from the Materials Project"}, "ground_state": {"method": "r²SCAN", "program": "dft", "energy_above_hull_meV_per_atom": 3}, "notes_on_the_results": {"notes": ["By their coarse meshes of k-points, the list's energies can be several meV off.", "The magnetic order is undecided, since the lowest states are too close to rank with confidence. One of them has a net moment of 19.0 μB per formula unit, and the values are for another. Spins are opposed in all of the Cr4–V pairs at 2.91 Å and in all of the Cr3–Cr7 pairs at 2.93 Å. The spins form alternating (001) layers, 1.5 to 2.4 Å apart.", "This is the lowest state found from 70 collinear starts. The list's distances and energies, per Cr or V atom, are from rougher runs with fewer k-points, on one structure close to the final one. With the two compared states relaxed and with the full k-points, this state lies 23 meV per Cr or V atom below parallel spins. The order that is lowest in the list ends 3.4 meV per Cr or V atom above this one. The list leaves out further states, from −15.6 up."]}}